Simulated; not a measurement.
{"formula": "BaIn7Sn5", "space_group": "Imm2", "property": "relaxed structure and formation energy", "method": {"name": "r²SCAN", "program": "dft", "known_error": "On alloys and other crystals with few anions or none in our tests, it missed measured formation enthalpies by 0.05 eV per atom and volumes by 1.5% on average. Its competing phases and elements may have used any of our builds. Put on one zero, their energies agreed within 0.13 meV per atom in nine of ten, but about one magnetic run in fifty ended in another state."}, "notes": ["The values with spin–orbit coupling rest on a further run, with no atom moved. All the others leave it out.", "The hull is built from a list of measured and predicted phases of these elements, in the same method. Most of those were relaxed by a learned potential and then loosely by DFT, which in a few left the potential's cell as it was.", "The states at the Fermi level are averaged over about 0.1 eV.", "A label such as In1 counts that element's sites, in the structure's order.", "The formation energy is relative to bcc Ba, tetragonal In and grey Sn.", "Our list of phases has no other structure of this formula, so none was compared.", "r²SCAN puts grey tin, the reference for Sn, about 0.1 eV per atom too far below white tin, the metal (against the real difference in Mehl et al., arXiv:2010.07168). So a metal's formation energy can be about 0.1 eV too high for each Sn atom, as our fit to measured intermetallics also finds, with a wide scatter. That changes its energy above the hull only where elemental Sn is a competing phase."], "structure": {"cell": {"a": 6.953, "b": 10.403, "c": 10.513}, "sites": [["Ba", "2a", 0, 0, 0], ["In", "2a", 0, 0, 0.357], ["In", "2a", 0, 0, 0.6499], ["In", "2b", 0, 0.5, 0.7285], ["In", "4d", 0, 0.277, 0.5125], ["In", "4d", 0, 0.3543, 1.0106], ["Sn", "2b", 0, 0.5, 0.3175], ["Sn", "8e", 0.2437, 0.2509, 0.2562]], "relaxed_in": "r²SCAN", "before_relaxation": {"source": "a calculated one from the Alexandria database", "space_group": "Imm2", "cell": {"a": 6.361, "b": 11.011, "c": 11.005}, "sites": [["Ba", "2a", 0, 0, 0], ["In", "2a", 0, 0, 0.355], ["In", "2a", 0, 0, 0.6392], ["In", "2b", 0, 0.5, 0.7146], ["In", "4d", 0, 0.2852, 0.4979], ["In", "4d", 0, 0.3587, 0.9998], ["Sn", "2b", 0, 0.5, 0.2873], ["Sn", "8e", 0.2493, 0.2498, 0.2476]]}}, "values": {"formation_energy_eV_per_atom": -0.061, "energy_above_hull_meV_per_atom": 140, "cohesive_energy_eV_per_atom": 2.76, "band_gap_eV": 0.0, "states_at_fermi_level_per_eV_per_atom": 0.45, "unenhanced_sommerfeld_coefficient_mJ_per_K2_per_mol_of_atoms": 1.05, "density_g_per_cm3": 6.7, "volume_Å3_per_atom": 29.25, "magnetic_order": "none", "formation_energy_with_spin_orbit_eV_per_atom": -0.06, "band_gap_with_spin_orbit_eV": 0.0, "states_at_fermi_level_with_spin_orbit_per_eV_per_atom": 0.44, "dimensions_of_bonding": 3, "is_polar": true, "nearest_neighbours_Å": {"In–In": 3.03, "In–Sn": 3.1, "Ba–In": 3.68}, "neighbours": {"Ba": "10 In at 3.68 to 4.23 Å and 10 Sn (2 at 3.97, 4 at 4.06 and 4 at 4.12 Å)", "In1": "5 In (1 at 3.08, 2 at 3.31 and 2 at 3.73 Å), 4 Sn at 3.29 Å and 1 Ba at 3.75 Å", "In2": "3 In (1 at 3.08 and 2 at 3.22 Å), 4 Sn at 3.34 Å and 1 Ba at 3.68 Å", "In3": "4 Sn at 3.17 Å, 6 In (2 at 3.25, 2 at 3.33 and 2 at 3.73 Å) and 2 Ba at 4.23 Å", "In4": "5 Sn (1 at 3.10, 2 at 3.13 and 2 at 3.19 Å), 5 In (3 at 3.22 to 3.31 and 2 at 3.74 Å) and 2 Ba at 4.18 Å", "In5": "4 In (1 at 3.03, 1 at 3.33 and 2 at 3.74 Å), 5 Sn (2 at 3.27, 2 at 3.40 and 1 at 3.57 Å) and 1 Ba at 3.69 Å", "Sn1": "6 In (2 at 3.10, 2 at 3.57 and 2 at 3.90 Å), 4 Sn at 3.16 Å and 2 Ba at 3.97 Å", "Sn2": "7 In at 3.13 to 3.40 Å, 3 Sn (1 at 3.16, 1 at 3.39 and 1 at 3.56 Å) and 2 Ba at 4.06 and 4.12 Å [icosahedron]"}, "lowest_mixture_of_other_formulas": [{"formula": "BaIn7", "space_group": "P4/mmm", "share_of_atoms": 0.615, "formation_energy_eV_per_atom": -0.326, "structure_is_by_analogy": true}, {"formula": "Sn", "share_of_atoms": 0.385}], "energy_above_that_mixture_meV_per_atom": 140}, "notes_on_the_results": {"notes": ["DFT reaches this structure both by itself and after a learned potential has taken the relaxation's first steps. No distortion of lower symmetry was looked for, except any that an order of spins or orbitals brings, so the crystal may be unstable against one.", "No moments survive from a start with parallel spins."]}, "run_times": {"relaxation_and_ground_state": ["The learned potential PET-MAD, first guess at the structure, which DFT may not use (13 atoms): 20 s on 4 vCPUs (AMD EPYC).", "r²SCAN single point, 3 runs (13 atoms): from 21 s (96 k-points, light settings) to 40 s (32 k-points, spin-polarised) on 4 vCPUs (Intel Xeon), summing to 98 s.", "r²SCAN single point, 2 runs (13 atoms): 12 s (256 k-points) and 16 s (96 k-points, spin-polarised, light settings) on 16 vCPUs (Intel Xeon).", "r²SCAN relaxation, 5 runs (13 atoms): from 17 s (96 k-points, 2 steps) to 63 s (96 k-points, 11 steps) on 16 vCPUs, summing to 2.5 min.", "r²SCAN single point with band energies (13 atoms, 144 k-points, bands at 131 k-points): 72 s on 16 vCPUs (Intel Xeon).", "r²SCAN single point with density of states (13 atoms, 45 k-points, 360-point k-mesh for the density of states): 15 s on 16 vCPUs (AMD EPYC).", "r²SCAN+SOC single point with density of states (13 atoms, 45 k-points, 360-point k-mesh for the density of states): 70 s on 16 vCPUs (Intel Xeon).", "Together these used 96 vCPU-minutes."]}}